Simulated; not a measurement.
{"formula": "ScPSe3S", "space_group": "P-1", "property": "orbital make-up of the electronic states", "method": {"name": "r²SCAN+rVV10, with Löwdin's projections of the states", "program": "our DFT code", "known_error": "In our tests on 61 crystals, our DFT code and VASP agreed within 0.05 eV on a centre and 1 point on a share nine times in ten, but another choice of orbitals often changes a share by 10 to 60% of itself, and typically moves a centre by 0.1 eV, or by 0.3 for an early metal's d and 0.7 for a metal's p."}, "notes": ["Our DFT code projects the states on free atoms' orbitals, made orthogonal by Löwdin's method, and our own script averages over energy, so counts and shares are approximate.", "A shell's centre is the mean energy of the middle 80% of its filled states, over all its element's atoms, and its marks are the means around their 10% and 90% points. Its count includes its share of the bonds, so a formally empty shell has one too.", "Energies are from the valence-band top, and states are counted down to −17 eV. A shell may have gaps between its marks, so its centre is a mean and needn't be a level. Weight in a distant band can pull a mark far out, and the centre too.", "The shares of the highest filled and the lowest empty state are means over any states that are degenerate with them. Those within 0.3 eV can differ, since a flatter band nearby can outweigh that state.", "The rest of the states lies in shells that aren't named, such as most elements' outer s, or in no orbital, as between the atoms. Most metals' empty p shells aren't projected on, so their neighbours' counts and shares take in part of that weight.", "The d shell of Sc is wide enough to take in part of the neighbours' states, so its weight in the filled states can be too high.", "These states are calculated without spin–orbit coupling, which would split Se 4p.", "The remaining notes are on the crystal's structure and ground state.", "The gap in r²SCAN+rVV10 is typically 20 to 30% too narrow, by our tests."], "values": {"filled_shells": {"Sc 3d": {"electrons_per_atom": 1.6, "centre_eV": -2.36, "lower_mark_eV": null, "upper_mark_eV": -0.7}, "P 3p": {"electrons_per_atom": 2.9, "centre_eV": null, "lower_mark_eV": null, "upper_mark_eV": -3.9}, "Se 4p": {"electrons_per_atom": 4.4, "centre_eV": -2.37, "lower_mark_eV": -5.7, "upper_mark_eV": -0.6}, "S 3p": {"electrons_per_atom": 4.6, "centre_eV": -3.11, "lower_mark_eV": -6.1, "upper_mark_eV": -1.1}}, "shares_within_0.3_eV_of_the_valence_band_top_percent": {"Se 4p": 83, "S 3p": 7, "Sc 3d": 6, "P 3p": 1, "the rest": 3}, "shares_within_0.3_eV_of_the_conduction_band_bottom_percent": {"Sc 3d": 48, "Se 4p": 23, "S 3p": 5, "P 3p": 1, "the rest": 23}, "shares_of_the_highest_filled_state_percent": {"Se 4p": 82, "Sc 3d": 8, "S 3p": 7, "P 3p": 1, "the rest": 2}, "shares_of_the_lowest_empty_state_percent": {"Sc 3d": 46, "Se 4p": 23, "S 3p": 5, "P 3p": 1, "the rest": 26}}, "structure": {"cell": {"a": 6.38, "b": 6.663, "c": 6.867, "alpha": 86.74, "beta": 88.55, "gamma": 82.92}, "sites": [["Sc", "2i", 0.2025, 0.1953, 0.0612], ["P", "2i", 0.3036, 0.7622, 0.8062], ["Se", "2i", 0.1013, 0.5218, 0.7656], ["Se", "2i", 0.3986, 0.7786, 0.113], ["Se", "2i", 0.4156, 0.2591, 0.3787], ["S", "2i", 0.0843, 0.0142, 0.753]], "relaxed_in": "r²SCAN+rVV10", "starting_structure": "a calculated one from the Open Quantum Materials Database"}, "ground_state": {"method": "r²SCAN+rVV10", "program": "our DFT code", "energy_above_hull_meV_per_atom": 1, "magnetic_order": "none"}, "notes_on_the_results": {"notes": ["Part of P 3p lies far down, among the s bands, which pull its lower mark down to −13.2 eV, and can pull its centre too, which comes out at −7.14 eV, so neither is given as a value.", "Part of Sc 3d lies far down, among the s bands, which pull its lower mark down to −8.9 eV, so that isn't given as a value."]}, "run_times": {"this_property": ["Our DFT code, r²SCAN+rVV10 single point with density of states (12 atoms, 4×4×4 k-mesh, 648-point k-mesh for the density of states): 42 s on 16 vCPUs (AMD EPYC)."]}}